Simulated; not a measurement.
{"formula": "VP2", "space_group": "C2/m", "property": "orbital make-up of the electronic states", "method": {"name": "r²SCAN, with Löwdin's projections of the states", "program": "our DFT code", "known_error": "In our tests on 61 crystals, our DFT code and VASP agreed within 0.05 eV on a centre and 1 point on a share nine times in ten, but another choice of orbitals often changes a share by 10 to 60% of itself, and typically moves a centre by 0.1 eV, or by 0.3 for an early metal's d and 0.7 for a metal's p."}, "notes": ["Our DFT code projects the states on free atoms' orbitals, made orthogonal by Löwdin's method, and our own script averages over energy, so counts and shares are approximate.", "A shell's centre is the mean energy of the middle 80% of its filled states, over all its element's atoms, and its marks are the means around their 10% and 90% points. Its count includes its share of the bonds, so a formally empty shell has one too.", "Energies are from the Fermi level, and states are counted down to −17 eV. A shell may have gaps between its marks, so its centre is a mean and needn't be a level. Weight in a distant band can pull a mark far out, and the centre too.", "Densities of states are of both spins, and are converged to about 5%, except beside narrow peaks and in dips. Those at the Fermi level are averaged over about 0.1 eV, so beside a steep edge they take in its tail.", "The rest of the states lies in shells that aren't named, such as most elements' outer s, or in no orbital, as between the atoms. Most metals' empty p shells aren't projected on, so their neighbours' counts and shares take in part of that weight."], "values": {"filled_shells": {"V 3d": {"electrons_per_atom": 4.1, "centre_eV": -2.32, "lower_mark_eV": -6.6, "upper_mark_eV": -0.8}, "P 3p": {"electrons_per_atom": 3.5, "centre_eV": -4.04, "lower_mark_eV": -9.0, "upper_mark_eV": -1.4}}, "states_at_the_fermi_level_per_eV_per_atom": 0.11, "mean_states_per_eV_per_atom_in_ranges_from_the_fermi_level": {"−1.5 to 0 eV": 0.48, "−0.3 to 0 eV": 0.14, "0 to 0.3 eV": 0.16, "0 to 1.5 eV": 0.39}, "shares_at_the_fermi_level_percent": {"V 3d": 75, "P 3p": 21, "the rest": 4}, "states_at_the_fermi_level_per_eV_per_atom_of_its_element": {"V 3d": 0.24, "P 3p": 0.033}}, "structure": {"cell": {"a": 8.409, "b": 3.111, "c": 7.157, "beta": 119.19}, "sites": [["V", "4i", 0.1563, 0, 0.1983], ["P", "4i", 0.1428, 0, 0.5302], ["P", "4i", 0.3992, 0, 0.0967]], "relaxed_in": "r²SCAN", "starting_structure": "a calculated one from the Materials Project"}, "ground_state": {"method": "r²SCAN", "program": "our DFT code", "energy_above_hull_meV_per_atom": 0, "magnetic_order": "none"}, "notes_on_the_results": {"notes": ["Within 1.5 eV of the Fermi level the density of states, per eV and atom and averaged over about 0.1 eV, is highest (0.79) at −1.25 eV. Within 1.5 eV of the Fermi level it is lowest (0.100) at +0.05 eV."]}, "run_times": {"this_property": ["Our DFT code, r²SCAN single point with density of states (6 atoms, 13×13×13 k-mesh, 23×23×23 k-mesh for the density of states): 25 s on 16 vCPUs (AMD EPYC)."]}}